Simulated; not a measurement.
{"formula": "V6Ni7", "space_group": "R-3m", "property": "electric field gradients and quadrupole couplings", "method": {"name": "r²SCAN", "program": "our DFT code", "known_error": "In our tests on 74 crystals, none a known magnet or with a U, 83 quadrupole couplings lay typically 10% from the measured ones, but small ones can be far off, and in four salts with nearly degenerate d orbitals Fe's Mössbauer splittings were mostly 1.6 to 3 times too large."}, "notes": ["The gradients are for atoms at rest. Vzz is the tensor's principal value of largest size. A coupling is the size of eQVzz/h, for the isotope's tabulated quadrupole moment Q (Stone, IAEA, INDC(NDS)-0833, 2021). A site's number counts its element's sites in the structure's order.", "The gradients are those of the magnetic state, whose order, uneven filling of the orbitals or slight distortion can give a site a gradient or an asymmetry that the structure's symmetry forbids. Where it makes a site's atoms differ, the largest is given. An NQR line leaves out the hyperfine field of that order, which would split it.", "The remaining notes are on the crystal's structure and ground state.", "r²SCAN can give a metal moments that are too large, or that the real one lacks, and can choose the wrong order.", "r²SCAN's large moments on V made several metals' volumes over 5% too large in our tests."], "caution": "Some of these results are doubtful; see the notes after them.", "structure": {"cell": {"a": 4.643, "c": 24.656}, "sites": [["V", "6c", 0, 0, 0.1658], ["V", "6c", 0, 0, 0.3502], ["V", "6c", 0, 0, 0.4549], ["Ni", "3a", 0, 0, 0], ["Ni", "18h", 0.1661, 0.8339, 0.7455]], "relaxed_in": "r²SCAN", "starting_structure": "a calculated one from the Open Quantum Materials Database"}, "values": {"sites": {"V1": {"Vzz_1e21_V_per_m2": -2.23, "asymmetry": 0.0, "Vzz_axis": "along c", "isotope": "51V", "quadrupole_coupling_size_MHz": 2.8, "highest_NQR_line_MHz": 0.6}, "V2": {"Vzz_1e21_V_per_m2": -0.43, "asymmetry": 0.0, "Vzz_axis": "along c (towards a neighbouring V)", "isotope": "51V", "quadrupole_coupling_size_MHz": 0.542, "highest_NQR_line_MHz": 0.116}, "V3": {"Vzz_1e21_V_per_m2": 1.62, "asymmetry": 0.0, "Vzz_axis": "along c (towards a neighbouring V)", "isotope": "51V", "quadrupole_coupling_size_MHz": 2.04, "highest_NQR_line_MHz": 0.436}, "Ni1": {"Vzz_1e21_V_per_m2": -0.56, "asymmetry": 0.0, "isotope": "61Ni", "quadrupole_coupling_size_MHz": 2.21, "highest_NQR_line_MHz": 1.1}, "Ni2": {"Vzz_1e21_V_per_m2": 0.85, "asymmetry": 0.75, "isotope": "61Ni", "quadrupole_coupling_size_MHz": 3.32, "highest_NQR_line_MHz": 1.81}}}, "ground_state": {"method": "r²SCAN", "program": "our DFT code", "energy_above_hull_meV_per_atom": 45, "magnetic_order": "ferrimagnetic"}, "notes_on_the_results": {"notes": ["By Löwdin's projections, V1's d orbitals hold 3.97 electrons, and dxy + dx²−y² − (dxz + dyz)/2 − dz² is +0.06, with z along the axis of Vzz; V2's d orbitals hold 3.91 electrons, and dxy + dx²−y² − (dxz + dyz)/2 − dz² is −0.08, with z along the axis of Vzz; V3's d orbitals hold 4.03 electrons, and dxy + dx²−y² − (dxz + dyz)/2 − dz² is −0.42, with z along the axis of Vzz. These counts move charge from anions to cations, so they compare only between sites with like neighbours, and to about 0.03 electron. A positive imbalance makes Vzz more positive, but uneven p orbitals, which aren't counted, often outweigh it.", "The gradient at Ni1 and Ni2 is less sure than the known error says. In our repeats of gradients over 0.3 × 10²¹ V/m² that passed our other checks, our DFT code's and VASP's sizes differed by over a quarter at 17 of 48 sites of Ni and 12 of 44 of Ir, against 4% of all others.", "At Ni1 and Ni2, a coarser mesh of k-points may change the gradient by up to a quarter, or by 0.04 × 10²¹ V/m² where it is small."]}, "run_times": {"this_property": ["Our DFT code, r²SCAN single point with electric field gradients, 2 runs (13 atoms, spin-polarised): 22 s (578 k-points) and 34 s (1,372 k-points) on 16 vCPUs (AMD EPYC).", "Our DFT code, r²SCAN single point (13 atoms, 784 k-points, spin-polarised): 75 s on 16 vCPUs (Intel Xeon).", "Together these used 35 vCPU-minutes."]}}